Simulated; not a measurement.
{"formula": "Y6Ni2Cu", "space_group": "Immm", "property": "plasma frequency and Fermi velocity", "method": {"name": "r²SCAN", "program": "The DFT code and BoltzTraP2 26.3.1", "known_error": "In our tests on 28 metals, its plasma frequencies missed the measured ones by 13% in the median and were mostly too high, most of all in the magnets Fe and FeSn, at 1.7 and 2.6 times the measured."}, "notes": ["BoltzTraP2 interpolated the bands from 1530 irreducible k-points. The sums over the Fermi surface are at 300 K, without spin–orbit coupling. The plasma frequency is Drude's, unscreened. All electrons are taken to have one mean free path λ, which isn't calculated. Correlations that make electrons heavier are left out."], "values": {"plasma_frequency_eV": 1.66, "rms_fermi_velocity_1e5_m_per_s": 1.75, "resistivity_times_mean_free_path_1e-16_ohm_m2": 34.9, "lowest_plasma_frequency_eV": 1.2, "highest_plasma_frequency_eV": 1.87, "resistivity_times_mean_free_path_along_best_axis_1e-16_ohm_m2": 28.6, "resistivity_times_mean_free_path_along_worst_axis_1e-16_ohm_m2": 61.2}, "structure": {"cell": {"a": 9.378, "b": 9.558, "c": 9.729}, "sites": [["Y", "8l", 0, 0.3133, 0.2432], ["Y", "8m", 0.1903, 0, 0.1722], ["Y", "8n", 0.2738, 0.3238, 0], ["Ni", "4g", 0, 0.1572, 0], ["Ni", "4i", 0, 0, 0.3835], ["Cu", "2b", 0, 0.5, 0.5], ["Cu", "2d", 0.5, 0, 0.5]], "relaxed_in": "r²SCAN", "starting_structure": "a calculated one from the Alexandria database"}, "ground_state": {"method": "r²SCAN", "program": "dft", "energy_above_hull_meV_per_atom": 33, "magnetic_order": "none"}, "notes_on_the_results": {"notes": ["The plasma frequency is 1.87 eV along a, 1.81 along c and 1.20 along b, with a root mean square of 1.66. On their own k-mesh, these sums have 0.83 states per eV and atom at the Fermi level.", "The resistivity times λ is 28.6 × 10⁻¹⁶ Ω m² along c, 28.8 along a and 61.2 along b, with a harmonic mean of 34.9."]}, "run_times": {"this_property": ["r²SCAN single point with band energies, 10 runs (18 atoms, 96 k-points): from 20 s (bands at 38 k-points) to 1.8 min (bands at 765 k-points) on 16 vCPUs (AMD EPYC), summing to 8.9 min.", "BoltzTraP2, band interpolation and Boltzmann transport, 5 runs (18 atoms, 10 bands): from 3 s (38 irreducible k-points) to 14 s (1,530 irreducible k-points) on 4 vCPUs (AMD EPYC), summing to 29 s.", "Together these used 2.4 vCPU-hours."]}}